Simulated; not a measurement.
{"formula": "CrPd9In2", "space_group": "P4/mmm", "property": "Bader charges", "method": {"name": "r²SCAN, with Bader's analysis of the density", "program": "our DFT code", "known_error": "In our tests on over 100 crystals, our DFT code's and VASP's mean charges of an element differed by 0.01 e in the median, and by about 0.3 e at most, in perchlorates, where our DFT code's match a calculation with all the electrons."}, "notes": ["A Bader charge is not an oxidation state: in a salt it's usually smaller, and in an alloy it also counts how the atoms share the space.", "Our own script averages the atoms' charges, and gives any maximum of the density on a bond between two like atoms of a non-metal or metalloid to those atoms.", "Electrons between the atoms, as in an electride, count as an atom's unless the density has a maximum there.", "The remaining notes are on the crystal's structure and ground state.", "r²SCAN puts the magnetic metals Cr, Fe and Co too low in energy beside many of their compounds, so one that has been made can seem unstable, most of all where that element is among its competing phases.", "r²SCAN can give a metal moments that are too large, or that the real one lacks, and can choose the wrong order."], "values": {"mean_charges_e": {"Cr": 1.04, "Pd": -0.3, "In": 0.84}, "mean_basin_volumes_Å3": {"Cr": 10.7, "Pd": 16.3, "In": 14.5}}, "structure": {"cell": {"a": 3.963, "c": 11.877}, "sites": [["Cr", "1a", 0, 0, 0], ["Pd", "1c", 0.5, 0.5, 0], ["Pd", "2e", 0, 0.5, 0.5], ["Pd", "2h", 0.5, 0.5, 0.3286], ["Pd", "4i", 0, 0.5, 0.1591], ["In", "2g", 0, 0, 0.3309]], "relaxed_in": "r²SCAN", "starting_structure": "a calculated one from the Alexandria database"}, "ground_state": {"method": "r²SCAN", "program": "our DFT code", "energy_above_hull_meV_per_atom": 19, "magnetic_order": "antiferromagnetic"}, "run_times": {"this_property": ["Our DFT code, r²SCAN single point with Bader charges (24 atoms, 294 k-points, spin-polarised): 1.9 min on 16 vCPUs (AMD EPYC)."]}}